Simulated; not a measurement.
{"formula": "HfMn2Ga5", "space_group": "I4/mmm", "property": "relaxed structure and formation energy", "method": {"name": "r²SCAN", "program": "dft", "known_error": "On magnetic metals in our tests, it missed measured formation enthalpies by 0.08 eV per atom and volumes by 2% on average. Its competing phases and elements may have used any of our builds. Put on one zero, their energies agreed within 0.13 meV per atom in nine of ten, but about one magnetic run in fifty ended in another state."}, "notes": ["A learned potential took the relaxation's first steps, and DFT finished it. No distortion of lower symmetry was looked for, except any that an order of spins or orbitals brings, so the crystal may be unstable against one.", "The values with spin–orbit coupling rest on a further run, with no atom moved and the spins started along c. All the others leave it out.", "The hull is built from a list of measured and predicted phases of these elements, in the same method. Most of those were relaxed by a learned potential and then loosely by DFT, which in a few left the potential's cell as it was.", "In our tests the cohesive energies of 22 transition metals missed by 0.4 eV per atom on average, and a compound carries its elements' errors in proportion.", "The states at the Fermi level are averaged over about 0.1 eV.", "A label such as Ga1 counts that element's sites, in the structure's order.", "The formation energy is relative to hcp Hf, antiferromagnetic δ-Mn (lower in r²SCAN than its usual form) and α-Ga.", "Our list of phases has no other structure of this formula, so none was compared.", "r²SCAN can give a metal moments that are too large, or that the real one lacks, and can choose the wrong order."], "caution": "Some of these results are doubtful; see the notes after them.", "values": {"formation_energy_eV_per_atom": -0.317, "energy_above_hull_meV_per_atom": 7, "cohesive_energy_eV_per_atom": 3.69, "band_gap_eV": 0.0, "states_at_fermi_level_per_eV_per_atom": 0.32, "unenhanced_sommerfeld_coefficient_mJ_per_K2_per_mol_of_atoms": 0.76, "density_g_per_cm3": 8.66, "volume_Å3_per_atom": 15.27, "magnetic_order": "ferromagnetic", "kind_of_order_is_decided_in_this_method": false, "net_moment_μB_per_formula_unit": 6.1, "formation_energy_with_spin_orbit_eV_per_atom": -0.316, "band_gap_with_spin_orbit_eV": 0.0, "states_at_fermi_level_with_spin_orbit_per_eV_per_atom": 0.32, "dimensions_of_bonding": 3, "is_polar": false, "nearest_neighbours_Å": {"Mn–Ga": 2.58, "Hf–Ga": 2.79}, "neighbours": {"Hf": "12 Ga (4 at 2.79 and 8 at 2.92 Å) [cuboctahedron]", "Mn": "8 Ga (4 at 2.58 and 4 at 2.74 Å) and 4 Mn at 2.80 Å [cuboctahedron]", "Ga1": "4 Hf at 2.79 Å and 8 Ga at 2.92 Å [cuboctahedron]", "Ga2": "4 Mn (2 at 2.58 and 2 at 2.74 Å), 6 Ga (4 at 2.79 and 2 at 2.92 Å) and 2 Hf at 2.92 Å [cuboctahedron]"}, "shortest_distances_of_other_pairs_Å": {"Hf–Mn": 3.81, "Hf–Hf": 3.94}, "lowest_mixture_of_other_formulas": [{"formula": "HfGa3", "space_group": "I4/mmm", "share_of_atoms": 0.5, "formation_energy_eV_per_atom": -0.412, "structure_is_from": "the Materials Project"}, {"formula": "MnGa", "space_group": "P4/mmm", "share_of_atoms": 0.5, "formation_energy_eV_per_atom": -0.236, "structure_is_from": "the Materials Project"}], "energy_above_that_mixture_meV_per_atom": 7}, "structure": {"cell": {"a": 3.941, "c": 15.738}, "sites": [["Hf", "2a", 0, 0, 0], ["Mn", "4e", 0, 0, 0.2424], ["Ga", "2b", 0, 0, 0.5], ["Ga", "8g", 0, 0.5, 0.1367]], "relaxed_in": "r²SCAN", "before_relaxation": {"source": "a calculated one from the Alexandria database", "space_group": "I4/mmm", "cell": {"a": 3.937, "c": 15.722}, "sites": [["Hf", "2a", 0, 0, 0], ["Mn", "4e", 0, 0, 0.2432], ["Ga", "2b", 0, 0, 0.5], ["Ga", "8g", 0, 0.5, 0.1394]]}}, "notes_on_the_results": {"notes": ["The relaxed crystal is itself among the listed phases, one from Alexandria.", "The magnetic order is undecided, since the lowest states are too close to rank with confidence."]}, "run_times": {"relaxation_and_ground_state": ["The learned potential PET-OMat, first guess at the structure, which DFT may not use (8 atoms): 10 s on 4 vCPUs (AMD EPYC).", "r²SCAN single point, 10 runs (spin-polarised): from 15 s (8 atoms, 784 k-points) to 64 s (16 atoms, 196 k-points, light settings) on 4 vCPUs, summing to 5.4 min.", "r²SCAN single point, 6 runs (spin-polarised): from 12 s (16 atoms, 200 k-points, light settings) to 46 s (32 atoms, 128 k-points, light settings) on 16 vCPUs, summing to 2.8 min.", "r²SCAN relaxation, 3 runs (spin-polarised, 6 steps): from 14 s (8 atoms, 400 k-points) to 27 s (16 atoms, 200 k-points) on 16 vCPUs (AMD EPYC), summing to 64 s.", "r²SCAN single point, 2 runs (8 atoms, 243 k-points, spin-polarised, light settings): 15 to 29 s each on 4 vCPUs.", "r²SCAN single point with band energies (8 atoms, 784 k-points, bands at 172 k-points, spin-polarised): 33 s on 4 vCPUs (Intel Xeon 6975P-C).", "r²SCAN single point with density of states (8 atoms, 144 k-points, 1,152-point k-mesh for the density of states, spin-polarised): 11 s on 16 vCPUs (AMD EPYC).", "r²SCAN+SOC single point with density of states (8 atoms, 144 k-points, 1,152-point k-mesh for the density of states): 75 s on 16 vCPUs (AMD EPYC).", "Together these used 1.9 vCPU-hours."]}}